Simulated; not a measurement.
{"formula": "Sb2S3", "space_group": "Pnma", "property": "point defect", "of": {"defect": "Sn on Sb's site", "site": ["Sb", "4c", 0.3526, 0.25, 0.965]}, "method": {"name": "r²SCAN+rVV10 supercell at one k-point, searched from several starting structures in PBEsol, corrected for its size, and set against HSE06's band edges, with the energies of the states that are stable or nearly so from a larger supercell of 120 atoms", "program": "VASP 6.6.1, with our DFT code for the band edges and the permittivity, and pydefect 0.10.1 for the correction", "known_error": "Twenty donors' levels were 0.15 eV from measured ones on average, but the seven deeper than 0.1 eV were 0.4 off and the worst 1.4; formation energies were 0.5 eV off for Schottky and Frenkel pairs, nearly all in halides, and a like calculation of neutral oxygen vacancies was 0.8 eV off; those tests had no larger supercell."}, "notes": ["Only the nearest neighbours are listed, so longer bonds may be left out. An element's sites are numbered in the order in which the structure lists them.", "The remaining notes are on the crystal's structure and ground state.", "The gap in r²SCAN+rVV10 is typically 20 to 30% too narrow, by our tests."], "caution": "Some of these results are doubtful; see the notes after them.", "values": {"host_band_gap_eV": 1.82, "stable_charges": [1, -1], "further_charges_may_be_stable": true, "transition_levels": [{"charges": "+1/-1", "above_valence_band_eV": 0.65, "below_conduction_band_eV": 1.17}], "formation_energy_with_fermi_level_at_valence_band_top_eV": {"+1": -0.06, "0": 0.69, "-1": 1.25}, "formation_energy_with_fermi_level_in_mid_gap_eV": 0.33, "growth_for_these_energies": {"favours_the_defect": "most", "chemical_potentials_from_elements_at_0_K_eV": {"Sn": -0.51, "Sb": 0.0}, "in_equilibrium_with": ["solid Sn₂S₃ from the Materials Project"]}, "capture_of_a_carrier": {"charge_before": 0, "captures": "electron", "zero_phonon_line_eV": 1.27, "relaxation_energy_eV": 0.48, "mean_phonon_energy_meV": 24, "huang_rhys_factor": 19.8, "classical_barrier_to_nonradiative_capture_eV": 0.33, "emission_peak_if_radiative_eV": 0.79, "emission_width_at_300_K_eV": 0.38}}, "structure": {"cell": {"a": 11.479, "b": 3.842, "c": 11.215}, "sites": [["Sb", "4c", 0.0289, 0.25, 0.1732], ["Sb", "4c", 0.3526, 0.25, 0.965], ["S", "4c", 0.0496, 0.25, 0.6223], ["S", "4c", 0.2045, 0.25, 0.3091], ["S", "4c", 0.376, 0.25, 0.5608]], "relaxed_in": "r²SCAN+rVV10", "starting_structure": "a calculated one from the Materials Project"}, "ground_state": {"method": "r²SCAN+rVV10", "program": "our DFT code", "energy_above_hull_meV_per_atom": 0, "magnetic_order": "none"}, "notes_on_the_results": {"notes": ["Charges from +1 to −1 were calculated, in a supercell of 60 atoms whose images lie 11.2 Å apart. There, at one mean-value k-point, away from Γ, VASP relaxed 21 defect structures with PBEsol, and then, with r²SCAN+rVV10, the best at each charge that the defect held. A relaxation stops, often at its first step in the second functional, once it is predicted to gain under 4 meV more in the first or 8 meV in the second, and that gain is counted. One that runs out of steps may have up to 50 meV left. The size correction (after Kumagai and Oba) uses a static permittivity of 11 to 123 by axis. Each of two sites of Sb had its own search through the charges. The numbers here are for the site Sb2, on which the defect costs least in r²SCAN+rVV10, to within 0.05 eV, at a charge of +1.", "Aligned by the mean electrostatic potential, HSE06's valence-band top lies 0.21 eV below r²SCAN+rVV10's, and its conduction-band bottom 0.17 eV above r²SCAN+rVV10's, whose gap is 1.45 eV with the supercell's settings. These values leave out spin–orbit coupling, which narrows the ground state's gap by 0.05 eV. Unless it is said below, a deep level stays put while those edges move, so its depth changes by that edge's shift.", "With r²SCAN+rVV10, VASP also relaxed the states that are stable or nearly so in a larger supercell, of 120 atoms whose images lie 16.0 Å apart, and corrected them likewise. That changed their energies by −0.01 eV at +1, 0.00 eV at 0, 0.00 eV at 0 with the hole trapped and 0.00 eV at −1. The results include those changes, while the structures, the relaxation that follows a capture and any other state's energy are the first cell's. Counting from the valence-band top, the first cell alone gave (+1/−1) at 0.64 eV.", "The level (+1/−1) takes more than one electron at once, but there the charge 0 lies 0.09 eV higher, so near that a negative U isn't shown.", "At a charge of −1, it has 5 S at 2.63 to 2.91 Å, where Sb had 5 S at 2.46 to 2.84 Å. At a charge of +1, it has 5 S at 2.41 to 2.61 Å, where Sb had 5 S at 2.46 to 2.84 Å, and lies 0.5 Å off the site.", "At a charge of 0 the defect can capture an electron from the conduction-band bottom, which frees 1.27 eV. The atoms then move, by 4.7 amu^½ Å in mass-weighted distance, and give 0.48 eV to phonons, so the emission peaks at 0.79 eV. Of that relaxation, 0.14 eV is the correction for the cell's size, mostly for the ions' polarisation beyond it. The motion and its forces are only those within the cell. By the forces that set off that motion, the phonons' mean energy is 24 meV, and so the Huang–Rhys factor is 20. That makes the band 0.25 eV wide at half its height in the cold, and 0.38 eV at 300 K. The two states' parabolas cross 0.33 eV up, which is the classical barrier to capture without light. Any error in HSE06's gap passes into these energies. This capture is at the level (0/−1), 0.56 eV above the valence-band top and 1.27 eV below the conduction-band bottom. That isn't among the levels above, since the state at a charge of 0 misses being stable by 0.09 eV where it comes nearest. In that state, with one unpaired electron and 34% of the atoms' spin on one Sn, it has 5 S at 2.51 to 2.79 Å, where Sb had 5 S at 2.46 to 2.84 Å. Stiff modes rule the phonons' mean energy, so the Huang–Rhys factor is a lower bound. In our tests in GaN, this method's emission peaks were 0.15 to 0.9 eV too low.", "The levels on the other site are only for information, and are from r²SCAN+rVV10's energies in the first supercell, counted from HSE06's valence-band top. On Sb1 it costs 0.04 eV less in mid-gap, and has (+1/−1) at 0.57 eV.", "With the Fermi level less than 0.06 eV above the valence-band top, or less than 0.58 eV below the conduction-band bottom, its energy is below zero, so it would form until it had pushed the Fermi level back.", "The remaining notes are on the crystal's structure and ground state.", "The crystal's relaxation began in space group Pmn2_1 with 20 atoms in the primitive cell, and ended within 0.03 Å of the higher symmetry of space group Pnma.", "Only estimates put some other structures of this formula higher, so one may still be lower. They rest partly on a stored DFT result in ABINIT's r²SCAN, shifted by a fit to the scale of our DFT code's r²SCAN+rVV10, and partly on a structure that a learned potential relaxed, and DFT didn't."]}, "run_times": {"this_property": ["Our DFT code, r²SCAN single point, 2 runs (20 atoms): 13 s (20 k-points) and 20 s (90 k-points) on 4 vCPUs (AMD EPYC).", "Our DFT code, r²SCAN single point with band energies (20 atoms, 20 k-points, bands at 59 k-points): 11 s on 16 vCPUs (AMD EPYC).", "Our DFT code, r²SCAN single point with band energies, 5 runs (20 atoms): from 13 s (20 k-points, bands at 4 k-points) to 18 s (48 k-points, bands at 4 k-points) on 4 vCPUs (AMD EPYC), summing to 80 s.", "Our DFT code, HSE06 single point with band energies (20 atoms, 32 k-points, bands at 2 k-points): 1.9 min on 32 vCPUs (AMD EPYC).", "Our DFT code, r²SCAN DFPT Γ-point phonons, permittivity and Born charges with their ground state (20 atoms, 32 k-points, 32-point k-mesh for the density and further k-points of its own for the field's response): 2.4 min on 16 vCPUs (AMD EPYC).", "Our DFT code, r²SCAN DFPT Γ-point phonons with their ground state (20 atoms, 126 k-points): 2.1 min on 16 vCPUs (AMD EPYC).", "pydefect, finite-size charge corrections, 35 runs: 2 to 5 s each on 4 vCPUs, summing to 92 s.", "Its runs, timed or not, include those on the perfect crystal, and any on an element, but not those behind its hull of competing phases."]}}